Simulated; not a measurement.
{"formula": "Ta3Sn", "space_group": "Pm-3n", "property": "electron–phonon coupling and superconductivity", "method": {"name": "Harmonic phonons and their coupling to the electrons by linear response in r²SCAN, without spin–orbit coupling, and then the isotropic Eliashberg equations, with an assumed μ* of 0.13, the conventional value (arXiv:cond-mat/9604124), which we take at the phonons' root mean square energy", "program": "dft", "known_error": "In our tests on 39 superconductors it gave 0.3 to 5.5 times the measured transition temperature, and typically 1.3 times, on 20 its λ was typically 1.5 times the value inferred from experiment, and a few metals that hardly superconduct, or don't, got transitions of up to 12 K."}, "notes": ["The mesh of phonons stands for a supercell 18 Å wide. The electrons' smearing of 0.4 eV, with which the phonons were calculated, can hide a weak charge-density wave. For the sums over the Fermi surface, the phonons and their coupling were interpolated onto a much denser mesh.", "Our own script gets the gap at 0 K, which is Δ and not 2Δ, from the isotropic transition by Mitrović's fit, the coherence length from that gap, and the penetration depth from λ and the plasma energy, as means over directions for a crystal without defects."], "caution": "Some of these results are doubtful; see the notes after them.", "values": {"electron_phonon_coupling_lambda": 2.05, "lambda_by_the_element_that_moves": {"Ta": 1.7, "Sn": 0.35}, "three_lowest_branches_share_of_lambda_percent": 33, "most_strongly_coupled_share_of_the_zone_that_gives_half_of_lambda_percent": 40, "superconducting_temperature_K": 20, "superconducting_temperature_at_other_mu_star_K": {"0.10": 22, "0.16": 18}, "superconducting_temperature_anisotropic_K": 20, "superconducting_temperature_by_mcmillans_formula_K": 17, "superconducting_temperature_by_allen_and_dynes_formula_K": 20, "superconducting_gap_meV": 4.1, "gap_spread_percent": 20, "london_penetration_depth_nm": 88, "coherence_length_nm": 4.3, "sommerfeld_coefficient_with_phonon_enhancement_mJ_per_K2_per_mol_of_formula_units": 48, "states_of_both_spins_at_fermi_level_per_eV_per_atom": 1.66, "plasma_energy_eV": 3.9, "root_mean_square_fermi_speed_1e6_m_per_s": 0.26, "coupling_weighted_logarithmic_mean_phonon_energy_meV": 10, "coupling_weighted_root_mean_square_phonon_energy_meV": 14, "lambda_times_mean_square_phonon_energy_meV2": 370, "phonon_energy_below_which_half_of_lambda_lies_meV": 11, "highest_phonon_energy_meV": 25}, "measured": ["Measured: superconducting temperature 8.35 K (A15).", "Measured: superconducting temperature 6.4 K (A15).", "Measured: superconducting temperature 8.35 K (high order)."], "structure": {"cell": {"a": 5.293}, "sites": [["Ta", "6c", 0.25, 0, 0.5], ["Sn", "2a", 0, 0, 0]], "relaxed_in": "r²SCAN", "starting_structure": "a measured one from the Crystallography Open Database"}, "ground_state": {"method": "r²SCAN", "program": "dft", "energy_above_hull_meV_per_atom": 0, "magnetic_order": "none"}, "notes_on_the_results": {"notes": ["The density of states is averaged over much less than 0.1 eV, and a mean over that range differs from it.", "The anisotropic transition temperature is from equations that let the gap vary over the Fermi surface, and follow the density of states away from the Fermi level. At a quarter of that temperature, the middle 90% of the states at the Fermi level have gaps of 3.82 to 4.65 meV, a spread of 20% of their mean.", "With an eighth of the points on the mesh for the Fermi surface, λ comes out 2% higher, and the transition 0.5 K higher. The density of states on the mesh for the Fermi surface is 5% above the converged one, so λ is probably about as much too high. The figure that is given for the states at the Fermi level is the converged one, and not the mesh's. There were 3 runs, in which the phonons' mesh, the k-points and the Fermi surface's mesh stood for supercells of the following widths. At 16, 32 and 85 Å, the softest phonons depended much on their interpolation, and λ was 2.07. At 18, 37 and 92 Å, the Fermi surface wasn't well resolved, and λ was 2.19. The run at 18, 37 and 128 Å gave this result.", "Its λ is over 1.3, and one so large is often overstated. In our test, three compounds with one got about two to four times the λ that measurements give. The Fermi level lies on a narrow peak, where the density of states is 64% above its mean over about 0.2 eV either way. The smeared phonons don't feel that peak, and scattering would wash it out, so λ may be too high. Spin fluctuations are left out, and if they are strong here they would lower the transition, or remove it. Spin–orbit coupling is left out, which may matter with Ta."]}, "run_times": {"this_property": ["r²SCAN single point, 2 runs (8 atoms): 3 s (54 k-points) and 16 s (686 k-points) on 4 vCPUs.", "r²SCAN relaxation (8 atoms, 256 k-points, 2 steps): 7 s on 4 vCPUs (Intel Xeon Platinum 8259CL).", "r²SCAN DFPT electron–phonon coupling with its ground state, Boltzmann resistivity and Eliashberg equations, 3 runs (8 atoms): from 17 min (6×6×6 k-mesh, 3×3×3 q-mesh, 16×16×16 fine k- and q-mesh) to 27 min (256 k-points, 32-point q-mesh, 4,000-point fine k- and q-mesh) on 60 vCPUs (AMD EPYC), summing to 67 min.", "Together these used 67 vCPU-hours."]}}